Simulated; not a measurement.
{"formula": "EuB12H12", "space_group": "P31c", "property": "Mössbauer parameters", "of": {"nucleus": "151Eu"}, "method": {"name": "r²SCAN", "program": "dft", "known_error": "In our tests its isomer shifts missed 26 measured ones by 1.3 mm/s on average, of a range of 14."}, "notes": ["The parameters are for atoms at rest. Velocities are for the γ ray of 21.54 keV. The coupling is eQVzz, for the ground level's tabulated quadrupole moment Q of +903 mb (Stone, IAEA, INDC(NDS)-0833, 2021).", "The isomer shift is against EuF₃, from the density at the nucleus by a straight line that is fitted to the measured shifts of 26 sites. It spreads the shifts of Eu(II) about half as widely again as they are measured. For Eu(III) it has held only in oxides and a fluoride. Beside Cl and Br, r²SCAN left that ion partly divalent, and its shift 4 mm/s too low. We haven't compared this nucleus's calculated couplings with measured ones.", "Spin–orbit coupling is left out, which can move the gradients at and beside Eu. In our tests it moved some heavy elements' by next to nothing, and Bi's in Bi₂Se₃ by over half.", "The gradients are those of the magnetic state, whose order, uneven filling of the orbitals or slight distortion can give a site a gradient or an asymmetry that the structure's symmetry forbids.", "The remaining notes are on the crystal's structure and ground state.", "r²SCAN can make the volume of a compound of divalent Eu 5% too small.", "r²SCAN puts europium's filled 4f states too high, so the real gap may be much wider than r²SCAN's.", "r²SCAN can choose the wrong magnetic order, or give one to a crystal that really has none."], "caution": "The crystal's structure or ground state is in some doubt; see the notes after the results.", "structure": {"cell": {"a": 6.984, "c": 11.364}, "sites": [["Eu", "2b", "1/3", "2/3", -0.0022], ["B", "6c", 0.07, 0.4718, 0.3413], ["B", "6c", 0.1364, 0.7345, 0.3978], ["B", "6c", 0.1706, 0.5447, 0.4868], ["B", "6c", 0.2126, 0.7097, 0.2519], ["H", "6c", -0.0016, 0.7826, 0.4196], ["H", "6c", 0.0585, 0.4575, 0.5715], ["H", "6c", 0.1163, 0.4503, 0.8177], ["H", "6c", 0.1265, 0.7415, 0.1686]], "relaxed_in": "r²SCAN", "starting_structure": "a guess, made by putting other elements into another crystal's structure, and relaxing or resizing it with learned potentials"}, "values": {"sites": {"Eu": {"isomer_shift_mm_per_s": -15.2, "quadrupole_coupling_mm_per_s": -6.08, "Vzz_1e21_V_per_m2": -4.84, "asymmetry": 0, "Vzz_axis": "along c"}}}, "ground_state": {"method": "r²SCAN", "program": "dft", "energy_above_hull_meV_per_atom": 0, "magnetic_order": "ferromagnetic", "kind_of_order_is_decided_in_this_method": false}, "notes_on_the_results": {"notes": ["No hyperfine field is given, since in our tests at Eu and Gd its contact part was 3 to 8 times the whole measured field.", "The remaining notes are on the crystal's structure and ground state.", "The magnetic order is undecided, since the lowest states are too close to rank with confidence.", "The gap depends on the order: in r²SCAN and on the same k-points, another state, with opposed spins and no net moment, has a gap that is 0.07 eV wider."]}, "run_times": {"this_property": ["r²SCAN single point with electric field gradients (50 atoms, 81 k-points, spin-polarised): 55 s on 16 vCPUs (Intel Xeon)."]}}